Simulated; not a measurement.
{"formula": "RbNaS", "space_group": "P4/nmm", "property": "surface energy and band edges", "of": {"face": "(1 0 1)", "termination": "Rb, with Na at 0.59 Å beneath it as cut"}, "method": {"name": "r²SCAN+rVV10 on a slab, with HSE06 for the band edges that are marked so", "program": "dft", "known_error": "In our tests on ten faces, ionisation energies were on average 0.4 eV off in HSE06 and 0.8 in r²SCAN, and up to 1.1 and 1.7 too low (MgO), and seven faces' affinities 0.3 and 0.4 eV off on average, and up to 0.9 and 1.2; the surface energy is untested."}, "notes": ["The band edges are the crystal's own, and leave out the face's states in the gap.", "The cut breaks 9.7 Rb–S (3.47 Å) and 4.9 Na–S (2.80 Å) bonds per nm², for the two new faces together.", "The slab is bare and stoichiometric. A learned potential (PET-OMat) chose its cut and starting positions, from which r²SCAN+rVV10 relaxed it, with its middle held. A reconstruction may have been missed.", "The remaining notes are on the crystal's structure and ground state.", "The gap in r²SCAN+rVV10 is typically 20 to 30% too narrow, by our tests."], "caution": "Some of these results are doubtful; see the notes after them.", "structure": {"origin_choice": 2, "cell": {"a": 4.664, "c": 7.508}, "sites": [["Rb", "2c", 0.25, 0.25, 0.3509], ["Na", "2a", 0.75, 0.25, 0], ["S", "2c", 0.25, 0.25, 0.7943]], "relaxed_in": "r²SCAN+rVV10", "starting_structure": "a measured one from the Crystallography Open Database", "slab": {"atoms": 36, "thickness_A": 23.8, "surface_cell": {"a": 4.66, "b": 8.84, "gamma": 90.0}}}, "values": {"surface_energy_J_per_m2": 0.41, "ionisation_energy_eV": 3.15, "electron_affinity_eV": 0.17, "ionisation_energy_hse06_eV": 3.5, "electron_affinity_hse06_eV": 0.03, "gap_at_face_eV": 2.43, "empty_surface_states_below_conduction_bottom_eV": 0.54, "tensile_surface_stress_averaged_over_directions_N_per_m": 0.5, "outer_atoms_move_out_from_slab_middle_A": {"Rb": -0.19}}, "ground_state": {"method": "r²SCAN+rVV10", "program": "dft", "energy_above_hull_meV_per_atom": 0, "magnetic_order": "none"}, "notes_on_the_results": {"notes": ["The lowest of the face's empty states lies only 0.71 eV under the vacuum level, and so may reach well outside the face.", "The remaining notes are on the crystal's structure and ground state.", "Learned potentials relaxed some other structures of this formula and put them higher, and DFT didn't calculate them, so one may still be lower."]}, "run_times": {"this_property": ["The learned potential PET-OMat, first guess at the structure, which DFT may not use (6 atoms): 13 s on 4 vCPUs (AMD EPYC).", "The learned potential PET-OMat, screening and relaxations of candidate slabs, 3 runs (at most 128 atoms): from 37 s (1 face) to 2.6 min (12 faces) on 16 vCPUs, summing to 4.0 min.", "r²SCAN+rVV10 relaxation in a fixed cell (12 atoms, 16 k-points, cell with vacuum, 3 steps): 12 s on 4 vCPUs (Intel Xeon).", "r²SCAN+rVV10 relaxation in a fixed cell, 7 runs (cell with vacuum): from 11 s (18 atoms, 16 k-points, 2 steps) to 75 s (60 atoms, 8 k-points, 5 steps) on 16 vCPUs, summing to 3.0 min.", "r²SCAN+rVV10 single point, 11 runs: from 6 s (6 atoms, 100 k-points) to 40 s (36 atoms, 3 k-points, cell with vacuum) on 4 vCPUs (Intel Xeon), summing to 2.7 min.", "r²SCAN+rVV10 single point, 5 runs (cell with vacuum): from 6 s (30 atoms, 15 k-points) to 60 s (60 atoms, 10 k-points) on 16 vCPUs, summing to 2.2 min.", "r²SCAN+rVV10 single point with band energies, 4 runs (cell with vacuum): from 6 s (18 atoms, 25 k-points, bands at 17 k-points) to 55 s (36 atoms, 15 k-points, bands at 22 k-points) on 16 vCPUs, summing to 2.2 min.", "r²SCAN+rVV10 single point with band energies (6 atoms, 75 k-points, bands at 1 k-point): 6 s on 4 vCPUs (Intel Xeon).", "HSE06 single point with band energies (6 atoms, 75 k-points, bands at 1 k-point): 13 s on 16 vCPUs (Intel Xeon).", "HSE06 single point, 4 runs (cell with vacuum): from 9 s (12 atoms, 9 k-points) to 73 s (24 atoms, 6 k-points) on 16 vCPUs, summing to 2.5 min.", "Together these used 4.0 vCPU-hours.", "These runs were for 4 cuts of its faces together."]}}